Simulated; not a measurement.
{"formula": "Pd2Be", "space_group": "I4/mmm", "property": "optical response and colour of a metal", "method": {"name": "r²SCAN", "program": "dft", "known_error": "In our tests on 21 metals, its reflectance near 633 nm missed the measured one by 4 percentage points in the median, but by 19 to 28 in copper, TiN and AuAl₂, and in an earlier test by 38 in VN."}, "notes": ["The spectrum is that of independent particles, without local fields or spin–orbit coupling. The free electrons' damping isn't calculated, but taken as 0.1 eV. The transitions between bands are smeared by 0.1 eV, and their lifetimes, which would smooth peaks and dips, are left out.", "A reflectance is a flat surface's at normal incidence, and the colour is that of its mirror reflection in daylight. They and ε are means over polarisations. The film is free-standing and has that mean ε, and the sunlight is AM1.5G. The sphere is far smaller than the wavelength, and a value for a range is a mean over photon energy.", "The lowest plasmon is taken as the first energy at which ε₁ rises through zero with an ε₂ under 2, or under 5 if that zero is sharp. The strongest peak of energy loss can lie far higher. Over 8 eV ε₁ often grazes zero, so the plasmon can be many eV wide, and another zero could have counted. Its energy hasn't been tested against measurement."], "caution": "The crystal's structure or ground state is in some doubt; see the notes after the results.", "values": {"unscreened_plasma_energy_of_free_electrons_eV": 7.17, "least_unscreened_plasma_energy_over_polarisations_eV": 6.62, "polarisation_of_plasmon_and_onset": "across c", "lowest_plasmon_eV": 23.24, "interband_onset_eV": null, "reflectance_percent": {"450 nm": 56, "550 nm": 59, "633 nm": 59, "650 nm": 60}, "permittivity_at_633_nm": {"ε1": -7.3, "ε2": 16}, "interband_ε2": {"0.5 eV": 24, "0.75 eV": 25, "1 eV": 19, "1.25 eV": 18, "1.5 eV": 17, "2 eV": 15, "3 eV": 10, "5 eV": 5.2}, "plasmonic_quality_−ε1/ε2_at_633_nm": 0.47, "colour_CIELAB": {"L*": 81, "a*": 0, "b*": 2, "C*": 2}, "sunlight_absorbed_by_an_opaque_piece_percent": 32, "daylight_through_a_10_nm_film_percent": 29, "width_of_hyperbolic_range_eV": 0.0, "absorption_of_a_small_sphere_in_water_um2_per_um3": {"400 to 700 nm": 20, "700 to 1350 nm": 5.3}, "mean_interband_ε2_from_800_to_2500_nm": 21}, "structure": {"cell": {"a": 2.754, "c": 9.789}, "sites": [["Pd", "4e", 0, 0, 0.3563], ["Be", "2a", 0, 0, 0]], "relaxed_in": "r²SCAN", "starting_structure": "a calculated one from the Materials Project"}, "ground_state": {"method": "r²SCAN", "program": "dft", "energy_above_hull_meV_per_atom": 0, "magnetic_order": "none"}, "notes_on_the_results": {"notes": ["The free electrons' plasma energy is 7.17 eV (7.4 across c and 6.6 along c). The plasmon is given for light polarised across c, where the crystal conducts best. That polarisation's ε₁ first rises through zero at 7.15 eV, but with an ε₂ of 3.2 that is too damped to count as a plasmon. With such a loss a zero counts only if its width is under a fifth of its energy, and this one's width is more than that energy. The lowest zero that is sharp, or has little loss, is the plasmon at 23.24 eV.", "Up to 8 eV, the mean ε₂ of the transitions between bands has a local peak of 29 at 0.6 eV. For light polarised across c, the ε₂ of the transitions between bands is already over 1 at 0.3 eV, the lowest energy that is looked at, so no onset is given. A clear window, in which it stays under 1 just above the plasmon, is looked for only where the plasmon lies under 5 eV.", "At 633 nm, by axis, ε is −11 + 18i across c and −0.71 + 12i along c. Depending on the polarisation, it reflects 66% across c and 46% along c, a contrast of 19 points by the unrounded values.", "The absorption of a small sphere of it in water has no strong, clear peak between 0.5 and 5 eV, but rises to 86 μm² per μm³ by 5 eV. The sphere's plasmon needs ε₁ near −3.5 and a small ε₂.", "From 2.03 eV to 2.36 eV, ε₁ is negative for one polarisation and positive for another, and that is the widest of several such stretches. But to count as hyperbolic it has to be larger in size than ε₂ in both, and no such range is 0.05 eV wide. Within that stretch it comes nearest at 2.16 eV, where ε is −9.8 + 15i across c and 0.64 + 14i along c.", "The remaining notes are on the crystal's structure and ground state.", "Learned potentials relaxed some other structures of this formula and put them higher, and DFT didn't calculate them, so one may still be lower."]}, "run_times": {"this_property": ["r²SCAN single point with independent-particle optics (3 atoms, 1,728 k-points, 23 empty bands): 86 s on 4 vCPUs (AMD EPYC)."]}}